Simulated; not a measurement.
{"formula": "MgCu2", "space_group": "Fd-3m", "property": "the elastic constants, and the bulk, shear and Young's moduli", "method": {"name": "small strains, starting from the crystal as relaxed in OFR2", "program": "VASP 6.6.1", "run_in": "OFR2", "as_run": ["The strained cells have a Gaussian smearing of 0.1 eV, on a k-mesh whose supercell is about 100 Å across.", "VASP strained the relaxed crystal, in OFR2."], "in_general": "The cell is strained slightly along each independent direction, its atoms are relaxed, and the elastic constants are read from the stresses, in the ground state's own method and magnetic order. The moduli are Hill's means for a dense polycrystal at 0 K. They say how a perfect crystal gives at first, and nothing of when it yields or breaks. Our DFT code, VASP or ABINIT gives the forces and stresses, and our own scripts fit the constants to them. Outside our DFT code they also relax the atoms, and they correct VASP's stress for its cutoff."}, "notes": ["VASP strained the relaxed crystal, in OFR2."], "values": {"bulk_modulus_in_GPa": 106, "shear_modulus_in_GPa": 43, "Young's_modulus_in_GPa": 113}, "structure": {"origin_choice": 2, "cell": {"a": 6.918}, "sites": [["Mg", "8a", 0.125, 0.125, 0.125], ["Cu", "16d", 0.5, 0.5, 0.5]], "relaxed_in": "OFR2", "starting_structure": "a measured one from the Crystallography Open Database"}, "notes_on_the_results": {"notes": ["Elastic constants in GPa (atoms relaxed under strains of about 2%): C₁₁ = 150, C₁₂ = 83.6, C₄₄ = 50.7.", "A polycrystal, by Hill's mean: bulk modulus 106 GPa, shear modulus 42.8 GPa, Young's modulus 113 GPa, Poisson's ratio 0.32.", "The strained cells have a Gaussian smearing of 0.1 eV, on a k-mesh whose supercell is about 100 Å across. A Gaussian smearing of 0.1 eV, as here, can hide a softness that comes from flat bands at the Fermi level, and this calculation tests neither that width nor its k-mesh."]}, "run_times": {"this_calculation": ["The learned potential PET-OMat, finite-difference Hessian to precondition DFT's relaxation, 2 runs (6 atoms): 15 s each on 4 vCPUs (AMD EPYC).", "VASP, OFR2 relaxation in a fixed cell for the elastic constants, 2 runs (6 atoms, 21×21×21 k-mesh): 8.9 min (2 steps) and 13 min (3 steps) on 32 vCPUs (AMD EPYC).", "Together these used 12 vCPU-hours."]}}